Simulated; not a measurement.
{"formula": "Sn5Se7", "space_group": "C2/m", "property": "surface energy and work function", "of": {"face": "(1 0 0)", "terminations": ["Sn, with Se at 0.22 Å, Se at 1.95 Å, Sn (out of SnSe) at 2.12 Å and Se at 2.29 Å beneath it as cut", "Se (out of SnSe), with Sn at 1.60 Å and Se at 2.95 Å beneath it as cut"]}, "method": {"name": "r²SCAN+rVV10 on a slab", "program": "dft", "known_error": "In our r²SCAN tests, work functions were 0.2 eV too low on average and up to 0.7 (37 faces of 16 crystals), and five elements' mean surface energies within 21% of measurement; compounds' are untested."}, "notes": ["The surface stress is rough: in our test on one face of a metal, it went from 0.8 to 1.9 N/m with the mesh and the thickness.", "The cut isn't flat, but goes round some atoms.", "The slab's two sides differ, so its energy and stress are their means, and any pair of numbers is in the order of the terminations.", "The slab is bare and stoichiometric. A learned potential (PET-OMat) chose its cut and starting positions, from which r²SCAN+rVV10 relaxed it, with its middle held. A reconstruction may have been missed, and no other thickness was tried.", "The values leave out spin–orbit coupling."], "caution": "Some of these results are doubtful; see the notes after them.", "structure": {"cell": {"a": 13.222, "b": 4.012, "c": 12.471, "beta": 104.15}, "sites": [["Sn", "2a", 0, 0, 0], ["Sn", "4i", 0.1245, 0, 0.4388], ["Sn", "4i", 0.3349, 0, 0.1815], ["Se", "2d", 0, 0.5, 0.5], ["Se", "4i", 0.0131, 0, 0.7879], ["Se", "4i", 0.2697, 0, 0.6378], ["Se", "4i", 0.3523, 0, 0.9609]], "relaxed_in": "r²SCAN+rVV10", "starting_structure": "a calculated one from the Alexandria database", "slab": {"atoms": 24, "thickness_A": 12.8, "surface_cell": {"a": 4.01, "b": 12.47, "gamma": 90.0}}}, "values": {"mean_surface_energy_J_per_m2": 0.37, "work_function_eV": [4.52, 5.33], "mean_tensile_surface_stress_averaged_over_directions_N_per_m": 0.8, "outer_atoms_move_out_from_slab_middle_A": [{"Sn": 0.02}, {"Se": -0.01}]}, "ground_state": {"method": "r²SCAN+rVV10", "program": "dft", "energy_above_hull_meV_per_atom": 28, "magnetic_order": "none"}, "notes_on_the_results": {"notes": ["The atoms of so soft a crystal can stay where the learned potential left them, with forces under the limit, so the outer atoms' moves are unsure.", "The cut breaks 6.0 Sn–Se (2.82 to 2.96 Å) bonds per nm², besides 8.0 Sn–Se (3.34 Å) contacts, for the two new faces together.", "Another cut of this face gives 0.29 J/m², as the mean of its two sides."]}, "run_times": {"this_property": ["The learned potential PET-OMat, first guess at the structure, which DFT may not use (12 atoms): 10 s on 4 vCPUs (Intel Xeon).", "The learned potential PET-OMat, screening and relaxations of candidate slabs, 3 runs (at most 112 atoms): from 52 s (1 face) to 5.9 min (14 faces) on 16 vCPUs (AMD EPYC), summing to 8.3 min.", "r²SCAN+rVV10 relaxation in a fixed cell, 4 runs (cell with vacuum): from 37 s (12 atoms, 81 k-points, 8 steps) to 2.1 min (72 atoms, 9 k-points, 7 steps) on 16 vCPUs (AMD EPYC), summing to 4.5 min.", "r²SCAN+rVV10 single point, 5 runs: from 32 s (12 atoms, 112 k-points, cell with vacuum) to 2.1 min (72 atoms, 25 k-points, cell with vacuum) on 16 vCPUs (AMD EPYC), summing to 6.2 min.", "r²SCAN+rVV10 single point (12 atoms, 672 k-points): 54 s on 16 vCPUs (AMD EPYC).", "r²SCAN+rVV10 single point (12 atoms, 770 k-points): 4 s on one H100 GPU.", "r²SCAN+rVV10 single point with band energies (72 atoms, 25 k-points, bands at 14 k-points, cell with vacuum): 3.1 min on 16 vCPUs (AMD EPYC).", "Together these used 6.2 vCPU-hours and 4 s of an H100.", "These runs were for 4 cuts of its faces together."]}}